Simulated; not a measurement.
{"formula": "LaCrO3", "space_group": "Pnma", "property": "orbital make-up of the electronic states", "method": {"name": "r²SCAN+U (U = 1 eV on Cr), with Löwdin's projections of the states", "program": "our DFT code", "known_error": "In our tests on eleven compounds of Cr to Ni, VASP's U, which acts on other orbitals than our DFT code's, gave the d states 1 to 9 points more of the valence edge, in one made the lowest empty state another band's, and moved the d states' centre up by up to 0.4 eV and the anion's p down by up to 0.6 in the five where those were compared, while another choice of orbitals often changes a share by 10 to 60% of itself."}, "notes": ["Our DFT code projects the states on free atoms' orbitals, made orthogonal by Löwdin's method, and our own script averages over energy, so counts and shares are approximate.", "A shell's centre is the mean energy of the middle 80% of its filled states, over all its element's atoms, and its marks are the means around their 10% and 90% points. Its count includes its share of the bonds, so a formally empty shell has one too.", "What a shell has below the lowest energy that is counted, as in the 2s bands of N, O and F, is left out, so its count can be short.", "Energies are from the valence-band top, and states are counted down to −12 eV. A shell may have gaps between its marks, so its centre is a mean and needn't be a level. Weight in a distant band can pull a mark far out, and the centre too.", "The U lowers the filled states of the shell that it acts on and raises the empty ones, so these figures depend on its size.", "The shares of the highest filled and the lowest empty state are means over any states that are degenerate with them. Those within 0.3 eV can differ, since a flatter band nearby can outweigh that state.", "The rest of the states lies in shells that aren't named, such as most elements' outer s, or in no orbital, as between the atoms. Most metals' empty p shells aren't projected on, so their neighbours' counts and shares take in part of that weight.", "The d shell of La is wide enough to take in part of the neighbours' states, so its weight in the filled states can be too high.", "The f shell of La is empty in the free atom, so its count is mixed in from other states, and its weight in the filled states depends much on the projection.", "r²SCAN puts the empty f levels of La too low, so their share of the lowest empty states can be too high.", "The remaining notes are on the crystal's structure and ground state.", "In our tests on oxides, the gap in r²SCAN with a U missed measured ones by 0.5 eV on average, and was about as often too wide as too narrow.", "r²SCAN+U can choose the wrong magnetic order, or give one to a crystal that really has none."], "structure": {"cell": {"a": 5.498, "b": 7.775, "c": 5.518}, "sites": [["La", "4c", 0.024, 0.25, 0.4949], ["Cr", "4a", 0, 0, 0], ["O", "4c", 0.4903, 0.25, 0.5688], ["O", "8d", 0.2222, 0.5367, 0.7225]], "relaxed_in": "r²SCAN+U (U = 1 eV on Cr)", "starting_structure": "a measured one from the Crystallography Open Database"}, "values": {"filled_shells": {"La 5d": {"electrons_per_atom": 1.1, "centre_eV": -3.56, "lower_mark_eV": -5.1, "upper_mark_eV": -1.3}, "La 4f": {"electrons_per_atom": 0.2, "centre_eV": -2.58, "lower_mark_eV": -4.5, "upper_mark_eV": -0.8}, "Cr 3d": {"electrons_per_atom": 4.1, "centre_eV": -2.3, "lower_mark_eV": -4.8, "upper_mark_eV": -0.2}, "O 2p": {"electrons_per_atom": 4.9, "centre_eV": -3.16, "lower_mark_eV": -5.0, "upper_mark_eV": -1.2}}, "shares_within_0.3_eV_of_the_valence_band_top_percent": {"Cr 3d": 58, "O 2p": 36, "La 5d": 3, "La 4f": 1, "the rest": 3}, "shares_within_0.3_eV_of_the_conduction_band_bottom_percent": {"Cr 3d": 80, "O 2p": 6, "La 4f": 3, "La 5d": 2, "the rest": 9}, "shares_of_the_highest_filled_state_percent": {"Cr 3d": 57, "O 2p": 38, "La 5d": 2, "La 4f": 1, "the rest": 2}, "shares_of_the_lowest_empty_state_percent": {"Cr 3d": 82, "O 2p": 4, "La 5d": 4, "La 4f": 2, "the rest": 9}}, "ground_state": {"method": "r²SCAN+U", "program": "our DFT code", "energy_above_hull_meV_per_atom": 0, "magnetic_order": "antiferromagnetic"}, "run_times": {"this_property": ["Our DFT code, r²SCAN+U single point with density of states (20 atoms, 100 k-points, 700-point k-mesh for the density of states, spin-polarised): 1.8 min on 16 vCPUs (AMD EPYC)."]}}